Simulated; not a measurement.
{"formula": "SrCaSn2O6", "space_group": "Pmc2_1", "property": "band gap under pressure", "method": {"name": "r²SCAN, from cells of slightly less and more volume with the shape and atoms relaxed, at 0 K", "program": "dft", "known_error": "In our tests of r²SCAN on nine mostly stiff crystals without moments, the gap's dE/d ln V was on average 1.0 eV from the measured one and its dE/dP 7 meV per GPa, though a soft crystal's error per GPa can be many times that."}, "notes": ["The slopes leave out spin–orbit coupling, which can change them.", "The remaining notes are on the crystal's structure and ground state.", "The gap in r²SCAN is typically 20 to 30% too narrow, by our tests."], "values": {"gap_slope_with_pressure_meV_per_GPa": 61.5, "gap_slope_with_log_volume_eV": -10.0, "least_direct_gap_slope_with_log_volume_eV": -10.4, "hydrostatic_bulk_modulus_GPa": 163}, "structure": {"cell": {"a": 8.005, "b": 5.616, "c": 5.712}, "sites": [["Sr", "2a", 0, 0.239, 0], ["Ca", "2b", 0.5, 0.2577, 0.0863], ["Sn", "4c", 0.2545, 0.2491, 0.5389], ["O", "2a", 0, 0.324, 0.5545], ["O", "2b", 0.5, 0.1536, 0.5022], ["O", "4c", 0.2125, 0.0443, 0.2457], ["O", "4c", 0.3022, 0.4547, 0.8321]], "relaxed_in": "r²SCAN", "starting_structure": "a calculated one from the Open Quantum Materials Database"}, "ground_state": {"method": "r²SCAN", "program": "dft", "energy_above_hull_meV_per_atom": 11, "band_gap_eV": 2.9, "band_gap_with_spin_orbit_eV": 2.9, "magnetic_order": "none"}, "notes_on_the_results": {"notes": ["With 2% less and more volume (steps of 0.02 in ln V), and the shape and atoms relaxed, the pressure changes by +3.41 and −3.12 GPa, which is a bulk modulus of 163 GPa. Each 1% of volume changes a by 0.34%, b by 0.33% and c by 0.32%.", "The r²SCAN gap changes by +203 meV when squeezed and by −198 meV when stretched, so dE/d ln V is −10.04 eV and dE/dP is 61.5 meV per GPa.", "The least direct gap changes by +211 meV when squeezed and by −205 meV when stretched, so its dE/d ln V is −10.40 eV and its dE/dP is 63.7 meV per GPa."]}, "run_times": {"this_property": ["r²SCAN relaxation in a fixed cell, 6 runs (20 atoms, 150 k-points): from 14 s (2 steps) to 23 s (5 steps) on 16 vCPUs (AMD EPYC), summing to 1.9 min.", "r²SCAN single point with band energies, 3 runs (20 atoms, 36 k-points, bands at 48 k-points): 11 to 13 s each on 16 vCPUs (Intel Xeon), summing to 36 s.", "Together these used 40 vCPU-minutes."]}}